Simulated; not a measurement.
{"formula": "BaSnB12", "space_group": "Fm-3m", "property": "elastic stiffness", "method": {"name": "r²SCAN, from the stresses under strains of about 1% with the atoms relaxed, at 0 K", "program": "dft", "known_error": "In our tests of r²SCAN on semiconductors and insulators without moments, the bulk modulus was typically 6% from the measured one (167 crystals), and the shear modulus 4%, mostly too high (57)."}, "notes": ["The constants are the independent ones, in Voigt's notation.", "The first three moduli are a polycrystal's, as Hill's means of Reuss's and Voigt's bounds, and they give the sound speeds and the Debye temperature. The hydrostatic bulk modulus is a single crystal's, in the limit of zero pressure. The minimum conductivity is Cahill's estimate of what vibrations alone would carry in the same solid fully disordered, at high temperature, and isn't the crystal's.", "An elastically stable crystal can still have unstable vibrations.", "The values leave out spin–orbit coupling."], "structure": {"cell": {"a": 8.462}, "sites": [["Ba", "4a", 0, 0, 0], ["Sn", "4b", 0.5, 0.5, 0.5], ["B", "48g", 0.1021, 0.25, 0.25]], "relaxed_in": "r²SCAN", "starting_structure": "a calculated one from the Alexandria database"}, "values": {"bulk_modulus_GPa": 153, "shear_modulus_GPa": 109, "young_modulus_GPa": 265, "poisson_ratio": 0.21, "elastically_stable": true, "elastic_constants_GPa": {"C11": 398, "C12": 30.6, "C44": 76.3}, "density_g_per_cm3": 4.23, "hydrostatic_bulk_modulus_GPa": 153, "bulk_modulus_bounds_GPa": [153, 153], "shear_modulus_bounds_GPa": [99.7, 119], "universal_anisotropy_index": 0.99, "bulk_over_shear_modulus": 1.4, "young_moduli_along_x_y_z_GPa": [394, 394, 394], "linear_compressibilities_along_x_y_z_per_TPa": [2.18, 2.18, 2.18], "longitudinal_sound_speed_km_per_s": 8.41, "transverse_sound_speed_km_per_s": 5.09, "mean_sound_speed_km_per_s": 5.62, "debye_temperature_K": 757, "minimum_lattice_thermal_conductivity_W_per_m_K": 2.1}, "ground_state": {"method": "r²SCAN", "program": "dft", "energy_above_hull_meV_per_atom": 103, "magnetic_order": "none"}, "notes_on_the_results": {"notes": ["The remaining notes are on the crystal's structure and ground state.", "At its size, the gap in r²SCAN is typically 20 to 40% too narrow, by our tests, and can be under half the real one."]}, "run_times": {"this_property": ["r²SCAN relaxation in a fixed cell for the elastic constants, 2 runs (14 atoms, 7×7×7 k-mesh, 4 steps): 11 to 13 s each on 16 vCPUs (Intel Xeon)."]}}